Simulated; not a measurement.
{"formula": "Y6Co2Ga", "space_group": "Immm", "property": "relaxed structure and formation energy", "method": {"name": "r²SCAN", "program": "dft", "known_error": "On magnetic metals in our tests, it missed measured formation enthalpies by 0.08 eV per atom and volumes by 2% on average. Its competing phases and elements may have used one too. Put on one zero, their energies agreed within 0.13 meV per atom in nine of ten, but about one magnetic run in fifty ended in another state."}, "notes": ["DFT took every step of the relaxation. No distortion of lower symmetry was looked for, except any that an order of spins or orbitals brings, so the crystal may be unstable against one.", "The hull is built from a list of measured and predicted phases of these elements, in the same method. Most of those were relaxed by a learned potential and then loosely by DFT, which in a few left the potential's cell as it was.", "In our tests the cohesive energies of 22 transition metals missed by 0.4 eV per atom on average, and a compound carries its elements' errors in proportion.", "The states at the Fermi level are averaged over about 0.1 eV.", "A label such as Y1 counts that element's sites, in the structure's order.", "Our list of phases has no other structure of this formula, so none was compared.", "r²SCAN puts the magnetic metals Cr, Fe and Co too low in energy beside many of their compounds, so one that has been made can seem unstable, most of all where that element is among its competing phases. In our tests, the formation energies of CoSb, Co₂P, Zr₂Co, HfCo₂, FeGe, FeSi and Cr₃Si lay about 0.1 to 0.2 eV per atom above measured ones, but those of Pt's alloys with Cr or Fe (CrPt₃, FePt, FePt₃ and Fe₃Pt) lay about as far below.", "r²SCAN can give a metal moments that are too large, or that the real one lacks, and can choose the wrong order."], "caution": "Some of these results are doubtful; see the notes after them.", "values": {"formation_energy_eV_per_atom": -0.218, "energy_above_hull_meV_per_atom": 19, "cohesive_energy_eV_per_atom": 4.33, "band_gap_eV": 0.0, "states_at_fermi_level_per_eV_per_atom": 0.65, "unenhanced_sommerfeld_coefficient_mJ_per_K2_per_mol_of_atoms": 1.53, "density_g_per_cm3": 5.35, "volume_Å3_per_atom": 24.87, "magnetic_order": "antiferromagnetic", "kind_of_order_is_decided_in_this_method": false, "net_moment_μB_per_formula_unit": 0.0, "dimensions_of_bonding": 3, "is_polar": false, "nearest_neighbours_Å": {"Co–Co": 2.16, "Y–Co": 2.82, "Y–Ga": 2.99}, "neighbours": {"Y1": "2 Co at 2.83 and 3.27 Å, 2 Ga at 2.99 and 3.33 Å and 8 Y at 3.45 to 3.55 Å", "Y2": "3 Co (1 at 2.82 and 2 at 2.84 Å), 1 Ga at 3.32 Å and 9 Y at 3.45 to 3.62 Å", "Y3": "3 Co (2 at 2.89 and 1 at 3.30 Å), 2 Ga at 3.21 and 3.66 Å and 9 Y (3 at 3.51, 2 at 3.54 and 4 at 3.62 Å)", "Co1 and Co2": "1 Co at 2.16 to 2.26 Å and 8 Y (6 at 2.82 to 2.89 and 2 at 3.27 to 3.30 Å)", "Ga1": "12 Y (4 at 3.32, 4 at 3.33 and 4 at 3.66 Å) [icosahedron]", "Ga2": "8 Y (4 at 2.99 and 4 at 3.21 Å)"}, "shortest_distances_of_other_pairs_Å": {"Co–Ga": 3.68}, "lowest_mixture_of_other_formulas": [{"formula": "Y8CoGa3", "space_group": "P6_3mc", "share_of_atoms": 0.444, "formation_energy_eV_per_atom": -0.436, "structure_is_by_analogy": true}, {"formula": "YCo", "space_group": "R-3m", "share_of_atoms": 0.37, "formation_energy_eV_per_atom": -0.116, "structure_is_from": "the Materials Project"}, {"formula": "Y", "share_of_atoms": 0.185}], "energy_above_that_mixture_meV_per_atom": 19}, "structure": {"cell": {"a": 9.421, "b": 9.618, "c": 9.881}, "sites": [["Y", "8l", 0, 0.2955, 0.2276], ["Y", "8m", 0.2021, 0, 0.1803], ["Y", "8n", 0.2847, 0.3173, 0], ["Co", "4g", 0, 0.1174, 0], ["Co", "4i", 0, 0, 0.3907], ["Ga", "2b", 0, 0.5, 0.5], ["Ga", "2d", 0.5, 0, 0.5]], "relaxed_in": "r²SCAN", "before_relaxation": {"source": "a calculated one from the Materials Project", "space_group": "Immm", "cell": {"a": 9.449, "b": 9.592, "c": 9.868}, "sites": [["Y", "8l", 0, 0.2957, 0.229], ["Y", "8m", 0.2014, 0, 0.1805], ["Y", "8n", 0.2847, 0.3171, 0], ["Co", "4g", 0, 0.1181, 0], ["Co", "4i", 0, 0, 0.3908], ["Ga", "2b", 0, 0.5, 0.5], ["Ga", "2d", 0.5, 0, 0.5]]}}, "notes_on_the_results": {"notes": ["The formation energy is relative to hcp Y (ferromagnetic in r²SCAN, unlike the real metal; the moments lower it by about 40 meV per atom), ferromagnetic fcc Co (lower in r²SCAN than its usual form) and α-Ga.", "The magnetic order is undecided, since the lowest states are too close to rank with confidence."]}, "run_times": {"relaxation_and_ground_state": ["r²SCAN single point, 4 runs (18 atoms): from 23 s (96 k-points, light settings) to 48 s (3×3×3 k-mesh, spin-polarised) on 4 vCPUs (AMD EPYC), summing to 2.1 min.", "r²SCAN single point, 28 runs (spin-polarised): from 14 s (18 atoms, 96 k-points, light settings) to 2.5 min (36 atoms, 108 k-points) on 16 vCPUs (AMD EPYC), summing to 24 min.", "r²SCAN relaxation, 6 runs (spin-polarised): from 16 s (18 atoms, 32 k-points, 3 steps) to 3.3 min (36 atoms, 48 k-points, 6 steps) on 16 vCPUs (AMD EPYC), summing to 7.3 min.", "r²SCAN single point, 17 runs (spin-polarised, light settings): from 84 s (36 atoms, 64 k-points) to 9.3 min (36 atoms, 48 k-points) on 16 vCPUs (AMD EPYC), summing to 54 min.", "r²SCAN single point with band energies (36 atoms, 108 k-points, bands at 84 k-points, spin-polarised): 3.1 min on 16 vCPUs (AMD EPYC).", "Together these used 24 vCPU-hours."]}}